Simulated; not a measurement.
{"formula": "BaYAuS3", "space_group": "Cmcm", "property": "electric field gradients and quadrupole couplings", "method": {"name": "r²SCAN", "program": "dft", "known_error": "These runs use's own PAW data, which differ from the ground state's."}, "notes": ["The gradients are for atoms at rest. Vzz is the tensor's principal value of largest size. A coupling is the size of eQVzz/h, for the isotope's tabulated quadrupole moment Q (Stone, IAEA, INDC(NDS)-0833, 2021). A site's number counts its element's sites in the structure's order.", "Spin–orbit coupling is left out, which can move the gradients at and beside Au. In our tests it moved some heavy elements' by next to nothing, and Bi's in Bi₂Se₃ by over half.", "The remaining notes are on the crystal's structure and ground state.", "The gap in r²SCAN is typically 20 to 30% too narrow, by our tests."], "values": {"sites": {"Ba": {"Vzz_1e21_V_per_m2": -2.83, "asymmetry": 0.16, "isotope": "137Ba", "quadrupole_coupling_size_MHz": 16.2, "highest_NQR_line_MHz": 8.12}, "Y": {"Vzz_1e21_V_per_m2": 3.06, "asymmetry": 0.14}, "Au": {"Vzz_1e21_V_per_m2": -14.0, "asymmetry": 0.76, "Vzz_axis": "along c", "isotope": "197Au", "quadrupole_coupling_size_MHz": 185, "highest_NQR_line_MHz": 101}, "S1": {"Vzz_1e21_V_per_m2": -5.73, "asymmetry": 0.5, "isotope": "33S", "quadrupole_coupling_size_MHz": 9.62, "highest_NQR_line_MHz": 5.0}, "S2": {"Vzz_1e21_V_per_m2": 9.04, "asymmetry": 0.12, "isotope": "33S", "quadrupole_coupling_size_MHz": 15.2, "highest_NQR_line_MHz": 7.6}}}, "structure": {"cell": {"a": 4.101, "b": 13.729, "c": 10.342}, "sites": [["Ba", "4c", 0, 0.2541, 0.25], ["Y", "4a", 0, 0, 0], ["Au", "4c", 0, 0.5402, 0.25], ["S", "4c", 0, 0.9248, 0.25], ["S", "8f", 0, 0.3651, 0.5484]], "relaxed_in": "r²SCAN", "starting_structure": "a calculated one from the Open Quantum Materials Database"}, "ground_state": {"method": "r²SCAN", "program": "dft", "energy_above_hull_meV_per_atom": 72, "magnetic_order": "none"}, "notes_on_the_results": {"notes": ["By Löwdin's projections in the DFT code, Au's d orbitals hold 9.69 electrons, and dxy + dx²−y² − (dxz + dyz)/2 − dz² is +0.03, with z along the axis of Vzz. These counts move charge from anions to cations, so they compare only between sites with like neighbours, and to about 0.03 electron. A positive imbalance makes Vzz more positive, but uneven p orbitals, which aren't counted, often outweigh it.", "The gradient at Au is less sure than the known error says. Those of linear gold(I) were 11 to 38% too small, and those of square-planar gold(III) up to 1.9 mm/s off, most of all where the measured one is near zero.", "The remaining notes are on the crystal's structure and ground state.", "The crystal's relaxation began in space group Pnma with 24 atoms in the primitive cell, and ended within 0.03 Å of the higher symmetry of space group Cmcm."]}, "run_times": {"this_property": ["r²SCAN single point with electric field gradients (12 atoms, 144 k-points): 32 s on 4 vCPUs (Intel Xeon).", "r²SCAN single point (12 atoms, 144 k-points): 39 s on 4 vCPUs (Intel Xeon).", "Together these used 4.7 vCPU-minutes."]}}